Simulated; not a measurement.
{"formula": "CaNi4B", "space_group": "P6/mmm", "property": "electron–phonon coupling and superconductivity", "method": {"name": "An attempt at harmonic phonons and their coupling to the electrons by linear response in r²SCAN, without spin–orbit coupling", "program": "dft", "known_error": "In our tests, several metals that have been made had an imaginary phonon in PBEsol, and of the 48 that didn't, three had one in r²SCAN."}, "structure": {"cell": {"a": 4.995, "c": 6.776}, "sites": [["Ca", "1a", 0, 0, 0], ["Ca", "1b", 0, 0, 0.5], ["Ni", "2c", "1/3", "2/3", 0], ["Ni", "6i", 0.5, 0, 0.2946], ["B", "2d", "1/3", "2/3", 0.5]], "relaxed_in": "r²SCAN", "starting_structure": "a measured one from the Crystallography Open Database"}, "values": {"electron_phonon_coupling_lambda": null, "superconducting_temperature_K": null}, "ground_state": {"method": "r²SCAN", "program": "dft", "energy_above_hull_meV_per_atom": 0, "magnetic_order": "none"}, "notes_on_the_results": {"notes": ["No value is given. Its phonons are real at the calculated wavevectors but come out imaginary between them, as they do in a crystal that is nearly unstable, or on a mesh that is too coarse. One such is 2.4i meV, at q = (0.5, 0, 0) in the reciprocal axes of the cell that is given, which may be a real instability or the interpolation's fault. There were 2 runs, in which the phonons' mesh, the k-points and the Fermi surface's mesh stood for supercells of the following widths. At 14, 27 and 81 Å, a calculated phonon was imaginary, at 1.0i meV. At 15, 30 and 100 Å, some phonons came out imaginary between the calculated wavevectors. No larger mesh was tried, by our limits on a calculation's memory and time."]}, "run_times": {"this_property": ["r²SCAN single point, 2 runs (12 atoms): 8 s (100 k-points) and 22 s (800 k-points) on 4 vCPUs (AMD EPYC).", "r²SCAN relaxation (12 atoms, 384 k-points, 2 steps): 9 s on 16 vCPUs (AMD EPYC).", "r²SCAN DFPT electron–phonon coupling with its ground state, Boltzmann resistivity and Eliashberg equations, stopped early after an imaginary phonon, 2 runs (12 atoms): 45 min (144 k-points, 18-point q-mesh) and 4.5 h (6×6×6 k-mesh, 3×3×3 q-mesh) on 60 vCPUs (Intel Xeon).", "Together these used 316 vCPU-hours."]}}